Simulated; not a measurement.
{"formula": "Mn2Zn6Ga", "space_group": "Fmmm", "property": "orbital make-up of the electronic states", "method": {"name": "r²SCAN, with Löwdin's projections of the states", "program": "our DFT code", "known_error": "In our tests on 61 crystals, our DFT code and VASP agreed within 0.05 eV on a centre and 1 point on a share nine times in ten, but another choice of orbitals often changes a share by 10 to 60% of itself, and typically moves a centre by 0.1 eV, or by 0.3 for an early metal's d and 0.7 for a metal's p."}, "notes": ["Our DFT code projects the states on free atoms' orbitals, made orthogonal by Löwdin's method, and our own script averages over energy, so counts and shares are approximate.", "A shell's centre is the mean energy of the middle 80% of its filled states, over all its element's atoms, and its marks are the means around their 10% and 90% points. Its count includes its share of the bonds, so a formally empty shell has one too.", "In our tests against measurement (in arXiv:1505.05245 and arXiv:2007.11150), r²SCAN put the d states of Zn and Cd 1.6 to 3.2 eV too high.", "Energies are from the Fermi level, and states are counted down to −12 eV, or −17 for Zn 3d, Ga 4s and Ga 4p. A shell may have gaps between its marks, so its centre is a mean and needn't be a level. Weight in a distant band can pull a mark far out, and the centre too.", "Densities of states are of both spins, and are converged to about 5%, except beside narrow peaks and in dips. Those at the Fermi level are averaged over about 0.1 eV, so beside a steep edge they take in its tail.", "The remaining notes are on the crystal's structure and ground state.", "r²SCAN can give a metal moments that are too large, or that the real one lacks, and can choose the wrong order."], "caution": "Some of these results are doubtful; see the notes after them.", "values": {"filled_shells": {"Mn 3d": {"electrons_per_atom": 5.8, "centre_eV": -2.7, "lower_mark_eV": -4.3, "upper_mark_eV": -0.8}, "Zn 3d": {"electrons_per_atom": 10.0, "centre_eV": -7.8, "lower_mark_eV": -8.4, "upper_mark_eV": -7.3}, "Ga 4s": {"electrons_per_atom": 1.5, "centre_eV": -7.08, "lower_mark_eV": -10.1, "upper_mark_eV": -2.2}, "Ga 4p": {"electrons_per_atom": 3.3, "centre_eV": -3.92, "lower_mark_eV": -8.1, "upper_mark_eV": -0.8}}, "states_at_the_fermi_level_per_eV_per_atom": 0.36, "mean_states_per_eV_per_atom_in_ranges_from_the_fermi_level": {"−1.5 to 0 eV": 0.41, "−0.3 to 0 eV": 0.39, "0 to 0.3 eV": 0.32, "0 to 1.5 eV": 0.36}, "shares_at_the_fermi_level_percent": {"Mn 3d": 44, "Ga 4p": 9, "Ga 4s": 2, "Zn 3d": 2, "the rest": 45}, "states_at_the_fermi_level_per_eV_per_atom_of_its_element": {"Mn 3d": 0.71, "Zn 3d": 0.008, "Ga 4s": 0.053, "Ga 4p": 0.28}}, "structure": {"cell": {"a": 3.807, "b": 11.584, "c": 11.511}, "sites": [["Mn", "8h", 0, 0.3389, 0], ["Zn", "8i", 0, 0, 0.3288], ["Zn", "16m", 0, 0.169, 0.1665], ["Ga", "4a", 0, 0, 0]], "relaxed_in": "r²SCAN", "starting_structure": "a calculated one from the Alexandria database"}, "ground_state": {"method": "r²SCAN", "program": "our DFT code", "energy_above_hull_meV_per_atom": 35, "magnetic_order": "antiferromagnetic"}, "notes_on_the_results": {"notes": ["Within 1.5 eV of the Fermi level the density of states, per eV and atom and averaged over about 0.1 eV, is highest (0.63) at +1.35 eV. Within 1.5 eV of the Fermi level it is lowest (0.24) at +0.60 eV.", "The rest of the states lies in shells that aren't named, such as most elements' outer s, or in no orbital, as between the atoms. At the Fermi level it is so large that the named shells are a poor description. Most metals' empty p shells aren't projected on, so their neighbours' counts and shares take in part of that weight."]}, "run_times": {"this_property": ["Our DFT code, r²SCAN single point with density of states (18 atoms, 300 k-points, 1,944-point k-mesh for the density of states, spin-polarised): 91 s on 16 vCPUs (AMD EPYC)."]}}